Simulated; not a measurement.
{"formula": "SrCaZnSi3", "space_group": "Fmmm", "property": "orbital make-up of the electronic states", "method": {"name": "r²SCAN, with Löwdin's projections of the states", "program": "our DFT code", "known_error": "In our tests on 61 crystals, our DFT code and VASP agreed within 0.05 eV on a centre and 1 point on a share nine times in ten, but another choice of orbitals often changes a share by 10 to 60% of itself, and typically moves a centre by 0.1 eV, or by 0.3 for an early metal's d and 0.7 for a metal's p."}, "notes": ["Our DFT code projects the states on free atoms' orbitals, made orthogonal by Löwdin's method, and our own script averages over energy, so counts and shares are approximate.", "A shell's centre is the mean energy of the middle 80% of its filled states, over all its element's atoms, and its marks are the means around their 10% and 90% points. Its count includes its share of the bonds, so a formally empty shell has one too.", "In our tests against measurement (in arXiv:1505.05245 and arXiv:2007.11150), r²SCAN put the d states of Zn and Cd 1.6 to 3.2 eV too high.", "Energies are from the Fermi level, and states are counted down to −17 eV. A shell may have gaps between its marks, so its centre is a mean and needn't be a level. Weight in a distant band can pull a mark far out, and the centre too.", "Densities of states are of both spins, and are converged to about 5%, except beside narrow peaks and in dips. Those at the Fermi level are averaged over about 0.1 eV, so beside a steep edge they take in its tail.", "The rest of the states lies in shells that aren't named, such as most elements' outer s, or in no orbital, as between the atoms. Most metals' empty p shells aren't projected on, so their neighbours' counts and shares take in part of that weight.", "The empty d shells of Sr and Ca are projected on for the shares, and not for the counts.", "The d shells of Sr and Ca are wide enough to take in part of the neighbours' states, so their weight at the Fermi level can be too high."], "structure": {"cell": {"a": 8.189, "b": 9.114, "c": 14.128}, "sites": [["Sr", "8h", 0, 0.2459, 0], ["Ca", "8f", 0.25, 0.25, 0.25], ["Zn", "8i", 0, 0, 0.3328], ["Si", "8i", 0, 0, 0.1672], ["Si", "16n", 0.2498, 0, 0.4158]], "relaxed_in": "r²SCAN", "starting_structure": "a guess, made by putting other elements into another crystal's structure, and relaxing or resizing it with learned potentials"}, "values": {"filled_shells": {"Zn 3d": {"electrons_per_atom": 9.9, "centre_eV": -8.22, "lower_mark_eV": -8.6, "upper_mark_eV": -7.8}, "Si 3p": {"electrons_per_atom": 3.6, "centre_eV": -3.45, "lower_mark_eV": -7.5, "upper_mark_eV": -1.3}}, "states_at_the_fermi_level_per_eV_per_atom": 0.37, "mean_states_per_eV_per_atom_in_ranges_from_the_fermi_level": {"−1.5 to 0 eV": 0.24, "−0.3 to 0 eV": 0.33, "0 to 0.3 eV": 0.39, "0 to 1.5 eV": 0.4}, "shares_at_the_fermi_level_percent": {"Si 3p": 28, "Ca 3d": 27, "Sr 4d": 25, "Zn 3d": 1, "the rest": 19}, "states_at_the_fermi_level_per_eV_per_atom_of_its_element": {"Sr 4d": 0.57, "Ca 3d": 0.6, "Zn 3d": 0.011, "Si 3p": 0.21}}, "ground_state": {"method": "r²SCAN", "program": "our DFT code", "energy_above_hull_meV_per_atom": 6, "magnetic_order": "none"}, "notes_on_the_results": {"notes": ["Within 1.5 eV of the Fermi level the density of states, per eV and atom and averaged over about 0.1 eV, is highest (0.56) at the upper end of that range. Within 1.5 eV of the Fermi level it is lowest (0.13) at −0.65 eV."]}, "run_times": {"this_property": ["Our DFT code, r²SCAN single point with density of states, 2 runs (12 atoms, 7×7×7 k-mesh, 12×12×12 k-mesh for the density of states): 32 to 40 s each on 16 vCPUs (AMD EPYC).", "Of these, the runs added for the analysis of the shells (methods run: r²SCAN) used 8.5 vCPU-minutes.", "Of these, the runs added for the analysis of the Fermi level (methods run: r²SCAN) used 11 vCPU-minutes.", "A calculation may also rest on runs that weren't added for it."]}}